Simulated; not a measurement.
{"formula": "FeCo5", "space_group": "C2/m", "property": "Bader charges", "method": {"name": "r²SCAN, with Bader's analysis of the density", "program": "our DFT code", "known_error": "In our tests on over 100 crystals, our DFT code's and VASP's mean charges of an element differed by 0.01 e in the median, and by about 0.3 e at most, in perchlorates, where our DFT code's match a calculation with all the electrons."}, "notes": ["A Bader charge is not an oxidation state: in a salt it's usually smaller, and in an alloy it also counts how the atoms share the space.", "Our own script averages the atoms' charges, and gives any maximum of the density on a bond between two like atoms of a non-metal or metalloid to those atoms.", "Electrons between the atoms, as in an electride, count as an atom's unless the density has a maximum there.", "The remaining notes are on the crystal's structure and ground state.", "r²SCAN puts the magnetic metals Cr, Fe and Co too low in energy beside many of their compounds, so one that has been made can seem unstable, most of all where that element is among its competing phases.", "r²SCAN can give a metal moments that are too large, or that the real one lacks, and can choose the wrong order."], "caution": "The crystal's structure or ground state is in some doubt; see the notes after the results.", "structure": {"cell": {"a": 4.32, "b": 7.504, "c": 4.314, "beta": 109.56}, "sites": [["Fe", "2a", 0, 0, 0], ["Co", "2d", 0, 0.5, 0.5], ["Co", "4g", 0, 0.3337, 0], ["Co", "4h", 0, 0.169, 0.5]], "relaxed_in": "r²SCAN", "starting_structure": "a calculated one from the Alexandria database"}, "values": {"mean_charges_e": {"Fe": 0.26, "Co": -0.05}, "mean_basin_volumes_Å3": {"Fe": 10.6, "Co": 11.1}}, "ground_state": {"method": "r²SCAN", "program": "our DFT code", "energy_above_hull_meV_per_atom": 71, "magnetic_order": "ferromagnetic"}, "notes_on_the_results": {"notes": ["The remaining notes are on the crystal's structure and ground state.", "Another structure of this formula, one from Alexandria in space group Cmmm, lies 12 meV per atom below the crystal."]}, "run_times": {"this_property": ["Our DFT code, r²SCAN single point with Bader charges (6 atoms, 1,440 k-points, spin-polarised): 49 s on 16 vCPUs (AMD EPYC)."]}}